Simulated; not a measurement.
{"formula": "La2RhIr4Ge3", "space_group": "P-4m2", "property": "orbital make-up of the electronic states", "method": {"name": "r²SCAN, with Löwdin's projections of the states", "program": "our DFT code", "known_error": "In our tests on 61 crystals, our DFT code and VASP agreed within 0.05 eV on a centre and 1 point on a share nine times in ten, but another choice of orbitals often changes a share by 10 to 60% of itself, and typically moves a centre by 0.1 eV, or by 0.3 for an early metal's d and 0.7 for a metal's p."}, "notes": ["Our DFT code projects the states on free atoms' orbitals, made orthogonal by Löwdin's method, and our own script averages over energy, so counts and shares are approximate.", "A shell's centre is the mean energy of the middle 80% of its filled states, over all its element's atoms, and its marks are the means around their 10% and 90% points. Its count includes its share of the bonds, so a formally empty shell has one too.", "Energies are from the Fermi level, and states are counted down to −12 eV, or −17 for La 5d, Ge 4s and Ge 4p. A shell may have gaps between its marks, so its centre is a mean and needn't be a level. Weight in a distant band can pull a mark far out, and the centre too.", "Densities of states are of both spins, and are converged to about 5%, except beside narrow peaks and in dips. Those at the Fermi level are averaged over about 0.1 eV, so beside a steep edge they take in its tail.", "The rest of the states lies in shells that aren't named, such as most elements' outer s, or in no orbital, as between the atoms. Most metals' empty p shells aren't projected on, so their neighbours' counts and shares take in part of that weight.", "The d shell of La is wide enough to take in part of the neighbours' states, so its weight in the filled states and at the Fermi level can be too high.", "The f shell of La is empty in the free atom, so its count is mixed in from other states, and its weight in the filled states and at the Fermi level depends much on the projection.", "These states are calculated without spin–orbit coupling, which would split Ir 5d."], "values": {"filled_shells": {"La 5d": {"electrons_per_atom": 2.1, "centre_eV": -2.92, "lower_mark_eV": -7.8, "upper_mark_eV": -0.5}, "La 4f": {"electrons_per_atom": 0.2, "centre_eV": -2.14, "lower_mark_eV": -4.9, "upper_mark_eV": -0.4}, "Rh 4d": {"electrons_per_atom": 8.2, "centre_eV": -2.92, "lower_mark_eV": -4.9, "upper_mark_eV": -0.6}, "Ir 5d": {"electrons_per_atom": 8.0, "centre_eV": -3.04, "lower_mark_eV": -5.1, "upper_mark_eV": -1.1}, "Ge 4s": {"electrons_per_atom": 1.4, "centre_eV": -9.49, "lower_mark_eV": -10.5, "upper_mark_eV": -3.9}, "Ge 4p": {"electrons_per_atom": 2.8, "centre_eV": -4.06, "lower_mark_eV": -6.3, "upper_mark_eV": -1.0}}, "states_at_the_fermi_level_per_eV_per_atom": 0.45, "mean_states_per_eV_per_atom_in_ranges_from_the_fermi_level": {"−1.5 to 0 eV": 0.73, "−0.3 to 0 eV": 0.44, "0 to 0.3 eV": 0.57, "0 to 1.5 eV": 0.57}, "shares_at_the_fermi_level_percent": {"Ir 5d": 30, "Rh 4d": 24, "La 5d": 17, "Ge 4p": 15, "Ge 4s": 4, "La 4f": 3, "the rest": 8}, "states_at_the_fermi_level_per_eV_per_atom_of_its_element": {"La 5d": 0.39, "La 4f": 0.058, "Rh 4d": 1.06, "Ir 5d": 0.33, "Ge 4s": 0.062, "Ge 4p": 0.22}}, "structure": {"cell": {"a": 4.246, "c": 10.362}, "sites": [["La", "2g", 0, 0.5, 0.2498], ["Rh", "1a", 0, 0, 0], ["Ir", "1c", 0.5, 0.5, 0.5], ["Ir", "1d", 0, 0, 0.5], ["Ir", "2g", 0, 0.5, 0.8663], ["Ge", "1b", 0.5, 0.5, 0], ["Ge", "2g", 0, 0.5, 0.6283]], "relaxed_in": "r²SCAN", "starting_structure": "a calculated one from the Alexandria database"}, "ground_state": {"method": "r²SCAN", "program": "our DFT code", "energy_above_hull_meV_per_atom": 69, "magnetic_order": "none"}, "notes_on_the_results": {"notes": ["Within 1.5 eV of the Fermi level the density of states, per eV and atom and averaged over about 0.1 eV, is highest (1.04) at −1.10 eV. Within 1.5 eV of the Fermi level it is lowest (0.44) at −0.10 eV."]}, "run_times": {"this_property": ["Our DFT code, r²SCAN single point with density of states (10 atoms, 324 k-points, 1,792-point k-mesh for the density of states): 42 s on 16 vCPUs (AMD EPYC)."]}}